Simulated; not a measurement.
{"formula": "CsCoNpSe3", "space_group": "Cmcm", "property": "a calculation that gave no result", "of": {"calculation": "the phonons' Boltzmann equation", "settings": {"functional": "r2SCAN", "temperature": 300, "grain": 100}}, "method": {"name": "the phonons' Boltzmann equation, for the crystal as relaxed in r²SCAN+rVV10", "program": "dft"}, "notes": ["The remaining notes are on the crystal's structure and ground state.", "A partly filled 5f shell has several states in r²SCAN, and a calculation can end in one that is up to 0.1 eV per atom above the lowest, with another gap and another ranking of the magnetic orders.", "The ground state's moments on neptunium are the spins alone, without the orbital moments that spin–orbit coupling brings. The real moments on neptunium, and their order, may be quite different, or they may vanish.", "r²SCAN puts the filled 5f levels of neptunium too high and the empty ones too low, so the real gap may be much wider than r²SCAN's.", "r²SCAN+rVV10 can choose the wrong magnetic order, or give one to a crystal that really has none."], "caution": "The crystal's structure or ground state is in some doubt; see the notes after the results.", "structure": {"cell": {"a": 4.096, "b": 15.846, "c": 10.756}, "sites": [["Cs", "4c", 0, 0.2629, 0.25], ["Co", "4c", 0, 0.5395, 0.25], ["Np", "4a", 0, 0, 0], ["Se", "4c", 0, 0.947, 0.25], ["Se", "8f", 0, 0.3802, 0.5604]], "relaxed_in": "r²SCAN+rVV10", "starting_structure": "a calculated one from the Open Quantum Materials Database"}, "ground_state": {"method": "r²SCAN+rVV10", "program": "dft", "energy_above_hull_meV_per_atom": 0, "magnetic_order": "antiferromagnetic"}, "notes_on_the_results": {"notes": ["It was stopped before it finished.", "The remaining notes are on the crystal's structure and ground state.", "In its magnetic order, a distortion strains the crystal by up to 0.5% and shifts atoms by up to 0.02 Å, which is averaged out in the structure that is given.", "The ground state's band edges weren't searched for again with spin–orbit coupling, so its gap with that may be too wide."]}, "run_times": {"this_calculation": ["PBEsol+U single point, 2 runs (24 atoms, 18 k-points, spin-polarised): 8.4 to 18 min each on 16 vCPUs (Intel Xeon).", "PBEsol+U single point, 2 runs (24 atoms, spin-polarised): 2.2 min (60 k-points) and 7.9 min (64 k-points) on 32 vCPUs (Intel Xeon).", "PBEsol+U single point, 2 runs (24 atoms, 8 k-points, spin-polarised, light settings): 52 to 54 s each on 4 vCPUs (Intel Xeon).", "Drawing of randomly displaced supercells: 2 s on 4 vCPUs (Intel Xeon).", "PBEsol+U search for the lowest filling of the orbitals, 2 runs (24 atoms, 4 k-points, spin-polarised, light settings): 40 s to 10 min each on 4 vCPUs (Intel Xeon).", "r²SCAN+rVV10 single point, with its SCF unconverged, 8 runs (72 atoms, spin-polarised): from 61 min (2×2×2 k-mesh) to 3.1 h (12 k-points) on 16 vCPUs, summing to 16 h.", "r²SCAN+rVV10 single point, with its SCF unconverged, 30 runs (spin-polarised): from 43 min (72 atoms, 24 k-points) to 5.5 h (120 atoms, 18 k-points) on 32 vCPUs, summing to 89 h.", "PBEsol+U relaxation (24 atoms, 32 k-points, spin-polarised, 7 steps): 5.4 min on 16 vCPUs (AMD EPYC).", "PBEsol+U single point with band energies, 2 runs (24 atoms, 60 k-points, spin-polarised): 2.6 min (bands at 36 k-points) and 3.8 min (bands at 130 k-points) on 16 vCPUs (Intel Xeon).", "r²SCAN+rVV10 single point, 8 runs (spin-polarised): from 61 min (96 atoms, 2×2×2 k-mesh) to 6.6 h (120 atoms, 18 k-points) on 32 vCPUs (Intel Xeon), summing to 26 h.", "r²SCAN+rVV10 single point (72 atoms, 12 k-points, spin-polarised): 78 min on 16 vCPUs (AMD EPYC).", "PBEsol+U DFPT permittivity and Born charges with their ground state (24 atoms, 60 k-points, spin-polarised): 2.7 h on 32 vCPUs (Intel Xeon).", "r²SCAN+rVV10 single point, out of memory, 22 runs (spin-polarised): from 1 s (120 atoms, 18 k-points) to 3 s (96 atoms, 12 k-points) on 32 vCPUs, summing to 46 s.", "Together these used 4036 vCPU-hours."]}}